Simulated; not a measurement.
{"formula": "Sb2S3", "space_group": "Pnma", "property": "a dopant's or impurity's charge states, levels and formation energy", "of": {"defect": "interstitial Pd"}, "series": ["Guests between the atoms in Sb2S3 (Pnma)", "Pd between the atoms in different crystals"], "results": {"r²SCAN+rVV10": {"method": {"name": "r²SCAN+rVV10 supercell at one k-point, searched from several starting structures in PBEsol, corrected for its size, and set against HSE06's band edges, with the energies of the states that are stable or nearly so from a larger supercell of 120 atoms at four k-points", "program": "VASP 6.6.1 for the supercells and the alignment of the band edges, and our DFT code for the host's permittivities, gap in HSE06 and competing phases, with our own scripts for the search, the relaxations and the size correction", "known_error": "As it's run here, against 10 measured levels of interstitials (all in Si or Ge), this method was 0.08 eV off on average, or 7% of the gap (18% at worst), where guessing mid-gap is 27% off. Any that it didn't find in the gap (2) count as at its edge. That passed our mark. As it's run here, against 33 measured levels of 4d and 5d metals on a site (21 in Si or Ge), this method was 0.18 eV off on average, or 14% of the gap (35% at worst), and mostly too high, where guessing mid-gap is 26% off. Any that it didn't find in the gap (5) count as at its edge. That passed our mark. The tests of the method as it's run here weren't blind: the calculation, and our rules for which values count, were refined after results on those cases had been seen, though nothing was fitted to them. Formation energies were checked only for 8 interstitial 3d metals in Si, and were 0.43 eV (16%) from measured ones on average, and mostly too low.", "formation_energies": "They are VASP's, all raised by 0.01 eV, which is our DFT code's difference from it on single points at a charge of 0, each with its own elements. That is because VASP's PAW files here are lighter."}, "values": {"host_band_gap_in_HSE06_eV": 1.83, "stable_charges": [4, 2, 0, -2], "further_charges_may_be_stable": true, "transition_levels": [{"charges": "+4/+2", "above_valence_band_eV": 0.38, "below_conduction_band_eV": 1.44}, {"charges": "+2/0", "above_valence_band_eV": 0.68, "below_conduction_band_eV": 1.14}, {"charges": "0/-2", "above_valence_band_eV": 1.21, "below_conduction_band_eV": 0.62}], "formation_energy_with_fermi_level_at_valence_band_top_eV": {"+4": -1.02, "+3": -0.62, "+2": -0.25, "+1": 0.45, "0": 1.11, "-1": 2.55, "-2": 3.53}, "formation_energy_with_fermi_level_in_mid_gap_eV": 1.11, "growth_for_these_energies": {"favours_the_defect": "most", "chemical_potentials_from_elements_at_0_K_eV": {"Pd": -0.71}, "in_equilibrium_with": ["solid PdSbS from the Materials Project", "solid PdS from the Materials Project"]}}, "bader_charges": {"method": "Bader's partition of r²SCAN+rVV10's density in our DFT code, on VASP's structures and spins, in units of e. They are usually much smaller than formal charges.", "by_the_cell's_charge": {"+4": {"guest": 0.41, "nearest_neighbours": [{"element": "Sb", "count": 1, "mean_charge": 1.44, "in_the_perfect_crystal": 1.29}, {"element": "S", "count": 5, "mean_charge": -0.7, "in_the_perfect_crystal": -0.86}]}, "+2": {"guest": 0.25, "nearest_neighbours": [{"element": "Sb", "count": 1, "mean_charge": 1.37, "in_the_perfect_crystal": 1.29}, {"element": "S", "count": 4, "mean_charge": -0.78, "in_the_perfect_crystal": -0.86}]}, "0": {"guest": 0.0, "nearest_neighbours": [{"element": "Sb", "count": 2, "mean_charge": 1.2, "in_the_perfect_crystal": 1.29}, {"element": "S", "count": 2, "mean_charge": -0.8, "in_the_perfect_crystal": -0.87}]}, "−2": {"guest": -0.21, "nearest_neighbours": [{"element": "Sb", "count": 3, "mean_charge": 1.08, "in_the_perfect_crystal": 1.28}, {"element": "S", "count": 3, "mean_charge": -0.83, "in_the_perfect_crystal": -0.84}]}}}, "second_code": {"method": "Our DFT code repeated the stable states in r²SCAN+rVV10 as single points on VASP's structures and spins, with its own PAW files and its own energies of the elements. It then searched each for a lower electronic state, with the spin free and the atoms held. The structures, the band edges, any change in a larger supercell and any hydrogen-like estimate are taken from the first calculation, so those aren't checked.", "levels_above_valence_band": {"(+4/+2)": {"VASP_eV": 0.38, "dft_eV": 0.4, "difference_as_percent_of_the_gap": 0.7}, "(+2/0)": {"VASP_eV": 0.68, "dft_eV": 0.69, "difference_as_percent_of_the_gap": 0.3}, "(0/−2)": {"VASP_eV": 1.21, "dft_eV": 1.22, "difference_as_percent_of_the_gap": 0.5}}, "formation_energy_from_the_elements_in_mid_gap": {"VASP_eV": 0.39, "dft_eV": 0.4, "difference_as_percent": 2.5}, "search_by_charge": {"+4": "It found no state more than 0.05 eV lower.", "+2": "It found no state more than 0.05 eV lower.", "0": "It found no state more than 0.05 eV lower.", "−2": "It found no state more than 0.05 eV lower."}}, "g0w0": {"method": "Our DFT code ran G₀W₀ from r²SCAN, without spin–orbit coupling, on the host's own cell, with a k-mesh of 4×2×2, and on the defect's closed shells, with the supercell's 60 sites and one k-point. A closed shell's quasiparticle gives the level with the atoms held, and our own code corrects that for the cell's size, taking its charge as a point. VASP's energy of the relaxation that follows is added where an electron leaves, and subtracted where one arrives. A level that takes several electrons at once is the mean of its steps. These levels weren't converged in the cell's size or checked against measurements, and a d or f level can depend strongly on the functional from which G₀W₀ starts.", "host's_gap_eV": 1.91, "levels": {"(+4/+2)": {"r²SCAN+rVV10's_level_as_percent_of_HSE06's_gap": 21, "G₀W₀'s_level_above_its_valence_band_eV": 0.32, "as_percent_of_its_gap": 17, "steps": [{"from_charge": 4, "to_charge": 3, "G₀W₀'s_level_with_the_atoms_held_eV": 0.9, "change_in_a_larger_supercell_eV": -0.2}, {"from_charge": 2, "to_charge": 3, "G₀W₀'s_level_with_the_atoms_held_eV": 0.02, "r²SCAN+rVV10's_relaxation_energy_eV": 0.39, "change_in_a_larger_supercell_eV": -0.18}]}, "(+2/0)": {"r²SCAN+rVV10's_level_as_percent_of_HSE06's_gap": 37, "G₀W₀'s_level_above_its_valence_band_eV": 0.68, "as_percent_of_its_gap": 35, "steps": [{"from_charge": 2, "to_charge": 1, "G₀W₀'s_level_with_the_atoms_held_eV": 1.53, "r²SCAN+rVV10's_relaxation_energy_eV": 0.62, "change_in_a_larger_supercell_eV": -0.17}, {"from_charge": 0, "to_charge": 1, "G₀W₀'s_level_with_the_atoms_held_eV": 0.36, "change_in_a_larger_supercell_eV": -0.04}]}}}}, "HSE06": {"method": {"name": "HSE06 supercell at one k-point, with the atoms relaxed from where r²SCAN+rVV10 left them after a search in PBEsol, and corrected for its size, with r²SCAN+rVV10's changes of energy in a larger supercell of 120 atoms at four k-points", "program": "Our DFT code, after the semilocal runs in VASP 6.6.1, with our own scripts for the search, the relaxations and the size correction", "known_error": "As it's run here, against 9 measured levels of interstitials (all in Si or Ge), this method was 0.13 eV off on average, or 12% of the gap (28% at worst), where guessing mid-gap is 26% off. Any that it didn't find in the gap (2) count as at its edge. That missed our pass mark, since it lacked over a fifth of the levels. It gave no value for 1 more. As it's run here, against 33 measured levels of 4d and 5d metals on a site (21 in Si or Ge), this method was 0.12 eV off on average, or 10% of the gap (32% at worst), and mostly too high, where guessing mid-gap is 26% off. Any that it didn't find in the gap (6) count as at its edge. That passed our mark. The tests of the method as it's run here weren't blind: the calculation, and our rules for which values count, were refined after results on those cases had been seen, though nothing was fitted to them."}, "values": {"host_band_gap_eV": 1.84, "stable_charges": [4, 2, 0, -2], "further_charges_may_be_stable": true, "transition_levels": [{"charges": "+4/+2", "above_valence_band_eV": 0.25, "below_conduction_band_eV": 1.59}, {"charges": "+2/0", "above_valence_band_eV": 0.75, "below_conduction_band_eV": 1.09}, {"charges": "0/-2", "above_valence_band_eV": 1.21}]}}, "DD-RSH-CAM": {"method": {"name": "DD-RSH-CAM supercell at one k-point, with the atoms relaxed from where r²SCAN+rVV10 left them after a search in PBEsol, and corrected for its size, with r²SCAN+rVV10's changes of energy in a larger supercell of 120 atoms at four k-points", "program": "Our DFT code, after the semilocal runs in VASP 6.6.1, with our own scripts for the search, the relaxations and the size correction", "known_error": "As it's run here, against 9 measured levels of interstitials (all in Si or Ge), this method was 0.23 eV off on average, or 20% of the gap (54% at worst), and mostly too high, where guessing mid-gap is 26% off. Any that it didn't find in the gap (2) count as at its edge. That missed our pass mark, since it lacked over a fifth of the levels. It gave no value for 1 more. As it's run here, against 31 measured levels of 4d and 5d metals on a site (21 in Si or Ge), this method was 0.17 eV off on average, or 13% of the gap (32% at worst), and mostly too high, where guessing mid-gap is 25% off. Any that it didn't find in the gap (6) count as at its edge. That passed our mark. It gave no value for 2 more. The tests of the method as it's run here weren't blind: the calculation, and our rules for which values count, were refined after results on those cases had been seen, though nothing was fitted to them."}, "values": {"host_band_gap_eV": 1.81, "stable_charges": [4, 2, 1, 0, -2], "further_charges_may_be_stable": true, "transition_levels": [{"charges": "+4/+2", "above_valence_band_eV": 0.18, "below_conduction_band_eV": 1.63}, {"charges": "+2/+1", "above_valence_band_eV": 0.71, "below_conduction_band_eV": 1.1}, {"charges": "+1/0", "above_valence_band_eV": 0.78, "below_conduction_band_eV": 1.04}, {"charges": "0/-2", "above_valence_band_eV": 1.25, "below_conduction_band_eV": 0.57}]}}}, "formation_energy_from_the_elements_in_mid_gap": {"about": "The guest comes from its element at 0 K, and any atom that it replaces returns to its own, so no compound limits their chemical potentials. The Fermi level is in the middle of HSE06's gap, and each method has its own lowest charge there. The elements have r²SCAN's structures and magnetic orders in each method, but for weak moments and moves worth under 0.05 eV, and any change that r²SCAN found in a larger supercell is added in each. Unless it's noted otherwise, the r²SCAN and rev-vdW-DF2 values are VASP's, shifted by our DFT code's difference from it on single points in r²SCAN. The HSE06 value comes from the same code and supercells as its levels, with no dispersion forces. The rev-vdW-DF2 value comes from single points in VASP on r²SCAN's structures and spins, at each charge within 0.5 eV of the lowest in r²SCAN. HSE06's and rev-vdW-DF2's formation energies haven't been checked against measurements. HSE06's value rests on elemental Pd, and a hybrid is poorly suited to a metal with partly filled d bands.", "r²SCAN+rVV10": {"program": "VASP, shifted towards our DFT code", "charge": 0, "energy_eV": 0.4}, "HSE06": {"program": "our DFT code", "charge": 0, "energy_eV": 0.23, "by_charge_with_fermi_level_at_valence_band_top_eV": {"+4": -1.77, "+2": -1.26, "0": 0.23, "−2": 2.65}}, "rev-vdW-DF2": {"program": "VASP, shifted towards our DFT code", "charge": 0, "energy_eV": 0.38}, "agreement": {"on_the_sign": "they agree", "spread_eV": 0.17, "spread_as_percent_of_the_mean_size": 50}}, "explaining_quantities": {"about": "These are for the first supercell, and the charges that came out stable, except those whose energy is only an estimate. Each functional relaxes from the last one's structure, and stops once it's predicted to gain under 8 meV more (16 in r²SCAN, after its first step), so distances may be a few hundredths of an Å off its own minimum, or still the last one's. One k-point can split bonds that should be equal, by as much as 6% for a soft centre in a narrow gap, and so a splitting of that size doesn't show a real distortion. A guest's move off its site may be false too. Orbitals are Kohn–Sham ones at the supercell's one k-point, which misses the band edges, and count from that functional's own valence-band top with no correction for the cell's charge, so they aren't transition levels. The nearest atoms needn't all be bonded.", "host_band_edges_on_r²SCAN+rVV10's_structure_with_the_mean_potentials_aligned": {"r²SCAN+rVV10": {"valence_band_top_eV": 0.0, "conduction_band_bottom_eV": 1.45}, "HSE06": {"valence_band_top_eV": -0.23, "conduction_band_bottom_eV": 1.6}}, "host_static_permittivity_in_r²SCAN_principal_values": [11.1, 76.5, 126.2], "r²SCAN+rVV10": {"moments_and_shares": "within VASP's atomic spheres", "by_charge": {"+4": {"nearest_atoms_Å": {"S": [2.46, 2.46, 2.47, 2.49, 2.49], "Sb": [2.51]}, "largest_move_of_a_host_atom_Å": 0.87, "the_cell's_moment_μB": 0, "highest_filled_orbital": {"eV": -0.09, "percent_on_the_guest": 1}, "lowest_empty_orbital": {"eV": 0.5}}, "+2": {"nearest_atoms_Å": {"S": [2.38, 2.39, 2.43, 2.77], "Sb": [2.48]}, "largest_move_of_a_host_atom_Å": 0.72, "the_cell's_moment_μB": 0, "highest_filled_orbital": {"eV": 0.06, "percent_on_the_guest": 35}, "lowest_empty_orbital": {"eV": 1.09, "percent_on_the_guest": 37}}, "0": {"nearest_atoms_Å": {"S": [2.22, 2.34], "Sb": [2.67, 2.67]}, "largest_move_of_a_host_atom_Å": 0.62, "the_cell's_moment_μB": 0, "highest_filled_orbital": {"eV": 0.34, "percent_on_the_guest": 28}, "lowest_empty_orbital": {"eV": 1.71, "percent_on_the_guest": 2}}, "-2": {"nearest_atoms_Å": {"S": [2.41, 2.55, 2.58], "Sb": [2.59, 2.6, 2.78]}, "largest_move_of_a_host_atom_Å": 0.52, "the_cell's_moment_μB": 0, "highest_filled_orbital": {"eV": 0.57, "percent_on_the_guest": 17}, "lowest_empty_orbital": {"eV": 1.73, "percent_on_the_guest": 1}}}}, "HSE06": {"moments_and_shares": "Hirshfeld's and Voronoi's, in our DFT code", "by_charge": {"+4": {"nearest_atoms_Å": {"S": [2.42, 2.42, 2.45, 2.47, 2.51], "Sb": [2.51]}, "largest_move_of_a_host_atom_Å": 0.87, "the_cell's_moment_μB": 0, "highest_filled_orbital": {"eV": -0.12, "percent_on_the_guest": 1}, "lowest_empty_orbital": {"eV": 1.02, "percent_on_the_guest": 26}}, "+2": {"nearest_atoms_Å": {"S": [2.37, 2.39, 2.43, 2.82], "Sb": [2.49]}, "largest_move_of_a_host_atom_Å": 0.71, "the_cell's_moment_μB": 0, "highest_filled_orbital": {"eV": -0.08, "percent_on_the_guest": 8}, "lowest_empty_orbital": {"eV": 1.6, "percent_on_the_guest": 26}}, "0": {"nearest_atoms_Å": {"S": [2.22, 2.34], "Sb": [2.68, 2.68]}, "largest_move_of_a_host_atom_Å": 0.6, "the_cell's_moment_μB": 0, "highest_filled_orbital": {"eV": 0.34, "percent_on_the_guest": 20}, "lowest_empty_orbital": {"eV": 2.16, "percent_on_the_guest": 1}}, "-2": {"nearest_atoms_Å": {"S": [2.44, 2.52, 2.56], "Sb": [2.56, 2.58, 2.81]}, "largest_move_of_a_host_atom_Å": 0.62, "the_cell's_moment_μB": 0, "highest_filled_orbital": {"eV": 0.48, "percent_on_the_guest": 12}, "lowest_empty_orbital": {"eV": 2.13, "percent_on_the_guest": 1}}}}, "DD-RSH-CAM": {"moments_and_shares": "Hirshfeld's and Voronoi's, in our DFT code", "by_charge": {"+4": {"nearest_atoms_Å": {"S": [2.43, 2.43, 2.46, 2.47, 2.51], "Sb": [2.53]}, "largest_move_of_a_host_atom_Å": 0.87, "the_cell's_moment_μB": 0, "highest_filled_orbital": {"eV": -0.13, "percent_on_the_guest": 1}, "lowest_empty_orbital": {"eV": 1.02, "percent_on_the_guest": 25}}, "+2": {"nearest_atoms_Å": {"S": [2.37, 2.4, 2.43, 2.84], "Sb": [2.49]}, "largest_move_of_a_host_atom_Å": 0.71, "the_cell's_moment_μB": 0, "highest_filled_orbital": {"eV": -0.12, "percent_on_the_guest": 3}, "lowest_empty_orbital": {"eV": 1.64, "percent_on_the_guest": 25}}, "+1": {"nearest_atoms_Å": {"S": [2.28, 2.31], "Sb": [2.78, 2.79]}, "largest_move_of_a_host_atom_Å": 0.57, "the_cell's_moment_μB": 1, "moment_on_the_guest_μB": 0.47, "highest_filled_orbital": {"eV": 0.15, "percent_on_the_guest": 16}, "lowest_empty_orbital": {"eV": 1.36, "percent_on_the_guest": 31}}, "0": {"nearest_atoms_Å": {"S": [2.21, 2.34], "Sb": [2.68, 2.69]}, "largest_move_of_a_host_atom_Å": 0.6, "the_cell's_moment_μB": 0, "highest_filled_orbital": {"eV": 0.32, "percent_on_the_guest": 19}, "lowest_empty_orbital": {"eV": 2.13, "percent_on_the_guest": 1}}, "-2": {"nearest_atoms_Å": {"S": [2.44, 2.56, 2.59], "Sb": [2.58, 2.59, 2.81]}, "largest_move_of_a_host_atom_Å": 0.55, "the_cell's_moment_μB": 0, "highest_filled_orbital": {"eV": 0.57, "percent_on_the_guest": 12}, "lowest_empty_orbital": {"eV": 2.13, "percent_on_the_guest": 0}}}}}, "structure": {"host": {"relaxed_in": "r²SCAN+rVV10", "relaxed_by": "our DFT code", "cell": {"a": 11.467, "b": 3.841, "c": 11.223}, "sites": [["Sb", "4c", 0.029, 0.25, 0.1735], ["Sb", "4c", 0.3524, 0.25, 0.9652], ["S", "4c", 0.0497, 0.25, 0.6223], ["S", "4c", 0.2047, 0.25, 0.3092], ["S", "4c", 0.3759, 0.25, 0.561]], "starting_structure": "a calculated one from the Materials Project"}, "defect_in_r²SCAN+rVV10": {"supercell_vectors_Å": [[0.0, 0.0, -11.223], [0.0, -11.467, 0.0], [-11.522, 0.0, 0.0]], "the_16_nearest_atoms_from_the_guest_by_charge_Å": {"+4": [["S", -1.67, -1.75, -0.45], ["S", 1.65, -1.77, -0.43], ["S", -1.82, 1.64, 0.33], ["S", 1.84, 1.64, 0.33], ["S", -0.03, -1.02, 2.27], ["Sb", 0.01, 0.66, -2.42], ["Sb", -0.02, -3.18, 0.88], ["Sb", 0.03, 2.71, 2.53], ["S", 0.01, 2.99, -2.77], ["S", -1.96, -0.03, -3.6], ["S", 1.97, -0.03, -3.61], ["Sb", 3.9, 0.65, -1.57], ["Sb", -3.9, 0.63, -1.59], ["Sb", -1.86, 3.97, -0.72], ["Sb", 1.91, 3.99, -0.7], ["S", 3.77, -0.87, 2.36]], "+2": [["S", 1.38, -1.85, -0.58], ["S", -0.36, -1.09, 2.1], ["S", -1.85, 1.57, 0.18], ["Sb", -0.04, 0.65, -2.39], ["S", 2.01, 1.89, 0.24], ["S", -2.34, -2.12, -0.62], ["Sb", -0.42, -3.21, 0.68], ["Sb", -0.02, 2.67, 2.36], ["S", -0.02, 2.98, -2.86], ["S", 1.86, -0.06, -3.69], ["S", -2.02, -0.04, -3.65], ["S", 3.46, -0.94, 2.21], ["Sb", 3.83, 0.73, -1.62], ["Sb", -3.92, 0.59, -1.72], ["Sb", -1.8, 3.9, -0.85], ["Sb", 3.46, -2.94, 0.75]], "0": [["S", 0.0, -2.16, -0.51], ["S", 0.06, 2.25, 0.63], ["Sb", 1.94, -0.51, 1.76], ["Sb", -1.91, -0.51, 1.8], ["S", -1.83, 1.09, -2.08], ["S", 1.93, 1.11, -2.1], ["S", 0.02, 0.12, 3.56], ["Sb", -1.94, 3.21, -0.69], ["Sb", 2.06, 3.21, -0.7], ["Sb", -1.94, -2.78, -2.32], ["Sb", 1.95, -2.77, -2.33], ["S", -3.78, -1.73, -0.03], ["S", 3.82, -1.72, -0.02], ["Sb", 0.05, 1.73, -3.88], ["S", 1.82, -2.84, 2.61], ["Sb", 0.01, -4.15, 0.97]], "-2": [["S", 0.0, 1.01, 2.19], ["S", -1.91, -1.68, -0.2], ["S", 1.95, -1.67, -0.21], ["Sb", 1.72, 1.74, -0.84], ["Sb", -1.7, 1.75, -0.89], ["Sb", 0.03, -2.03, -1.9], ["S", 0.04, -2.68, 2.51], ["S", 0.02, 3.21, -1.94], ["S", -1.94, 0.36, -3.2], ["S", 1.98, 0.35, -3.18], ["Sb", -1.96, -0.08, 3.66], ["Sb", 1.98, -0.08, 3.66], ["S", -3.77, 0.98, 1.87], ["S", 3.81, 0.99, 1.84], ["Sb", -0.01, 3.45, 2.71], ["S", 1.82, 3.86, 1.02]]}}}, "notes": {"on all the methods": ["Charges from +4 to −2 were calculated, in a supercell of 60 atoms whose images lie 11.2 Å apart. There, at one mean-value k-point, away from Γ, VASP relaxed 245 defect structures with PBEsol, and then, with r²SCAN+rVV10, the best at each charge that the defect held. A relaxation stops, often at its first step in the second functional, once it is predicted to gain under 4 meV more in the first or 8 meV in the second (16 after its first step), and that gain is counted. One that runs out of steps may have up to 50 meV left. The size correction (after Kumagai and Oba) uses a static permittivity of 11 to 126 by axis. Of the structures in PBEsol, 168 began from random places, at charges of +4, +3, +2, +1, 0, −1 and −2, and 22 of these came to no usable end. An earlier best structure at each such charge was also relaxed further in PBEsol, towards a tolerance of 0.2 meV. Where PBEsol left other forms near the best there, the lowest few were relaxed in r²SCAN+rVV10 too. Last, 15 in PBEsol began from the best structure of a nearby charge. That stage found no clearly lower state that is counted. Since the first supercell's size can decide between close structures, three more of them, at charges of +3 and +2, were relaxed in r²SCAN+rVV10 in a larger one too. No clearly lower state came of that.", "Only its likeliest places and some random ones were calculated, so a lower one may have been missed.", "A guest that takes a host atom's site, and leaves that atom between the others, can count as this defect too, but the search often misses such forms. The values aren't compared with those of the two as separate defects, which may cost less.", "Only the nearest neighbours are listed, so longer bonds may be left out.", "Every value leaves out spin–orbit coupling, which in r²SCAN+rVV10 narrows the host's gap by 0.06 eV (4%).", "The host was relaxed with its symmetry kept. On a coarser k-mesh that both codes took, VASP's gap with the supercell's PAW files differs from our DFT code's in HSE06 by −0.042 eV (−2.3%), and in DD-RSH-CAM by −0.082 eV (−4.5%). The conduction-band bottom is set by our DFT code's gap, so depths below it from VASP's cells would change by as much against VASP's own.", "DD-RSH-CAM's share of exact exchange comes from the electronic permittivity in r²SCAN, and wasn't made self-consistent. Fitted to the screening in the random-phase approximation on r²SCAN's bands, its inverse range is 1.24 Å⁻¹.", "The search can still miss a lower structure. In 91 settled defects of a random sample, twelve further random starting structures at each charge that they held lowered the least energy at some Fermi level by over 0.1 eV in 11, in r²SCAN's first supercell. The median of those falls was 0.4 eV (17% of the gap), and the largest 1.9 eV. Counting unstable charges too, 27 of 424 states fell by over 0.1 eV. This record's search had one more round than was tested there, and how often that still misses a structure wasn't measured.", "To scale any error here, 0.1 eV is 5.5% of this crystal's gap in HSE06. The tests and other runs of ours that the methods' notes cite mostly used earlier builds of the programs."], "on r²SCAN+rVV10": ["Aligned by the mean electrostatic potential, HSE06's valence-band top lies 0.23 eV below r²SCAN+rVV10's, and its conduction-band bottom 0.15 eV above r²SCAN+rVV10's, whose gap is 1.45 eV with the supercell's settings. Unless it is said below, a deep level stays put while those edges move, so its depth changes by that edge's shift.", "With r²SCAN+rVV10, VASP also relaxed the states that are stable or nearly so in a larger supercell, of 120 atoms whose images lie 16.0 Å apart, and corrected them likewise. That changed their energies by +0.56 eV at +4, +0.35 eV at +3, +0.17 eV at +2, +0.01 eV at +1, −0.03 eV at 0, −0.01 eV at −1 and +0.02 eV at −2. In that cell they and the perfect crystal were last relaxed with four k-points in place of one, which by itself changed their energies by up to 0.01 eV. The results include those changes, while the structures and the relaxation that follows a capture are the first cell's. Any other charge takes the change of the nearest one that was repeated. Counting from the valence-band top, the first cell alone gave (+4/+2) at 0.58 eV; (+2/0) at 0.79 eV; (0/−2) at 1.18 eV. A still larger cell might move (+4/+2) and (+2/0) by up to as much again, either way.", "The level (+4/+2) takes more than one electron at once, but there the charge +3 lies 0.01 eV higher, so near that a negative U isn't shown. The level (+2/0) takes more than one electron at once, but there the charge +1 lies 0.02 eV higher, so near that a negative U isn't shown. The level (0/−2) takes more than one electron at once (negative U), and there the charge −1 lies 0.23 eV higher.", "At a charge of +2, it has 4 S at 2.38 to 2.77 Å and 1 Sb at 2.48 Å, and one Sb atom has moved 0.7 Å away from it. At a charge of +4, it has 5 S at 2.46 to 2.49 Å and 1 Sb at 2.51 Å, and one Sb atom has moved 0.9 Å away from it. At a charge of 0, it has 2 S at 2.22 to 2.34 Å and 2 Sb at 2.67 Å. At a charge of −2, it has 3 S at 2.41 to 2.58 Å and 3 Sb at 2.59 to 2.78 Å.", "From its element at 0 K, whatever else that would form, it costs 0.71 eV less.", "At a charge of −2 the defect can capture a hole from the valence-band top, which frees 0.98 eV. The atoms then move, by 4.4 amu^½ Å in mass-weighted distance, and give 0.28 eV to phonons, so the emission peaks at 0.70 eV. Of that relaxation, 0.06 eV is the correction for the cell's size, mostly for the ions' polarisation beyond it. The motion and its forces are only those within the cell. By the forces that set off that motion, the phonons' mean energy is 19 meV, and so the Huang–Rhys factor is 15. That makes the band 0.17 eV wide at half its height in the cold, and 0.29 eV at 300 K. The two states' parabolas cross 0.44 eV up, which is the classical barrier to capture without light. Any error in HSE06's gap passes into these energies. This capture is at the level (−1/−2), 0.98 eV above the valence-band top and 0.85 eV below the conduction-band bottom. That isn't among the levels above, since the state at a charge of −1 misses being stable by 0.23 eV where it comes nearest. In that state, with one unpaired electron and 57% of the atoms' spin on one Pd, two Sb and two S, it has 3 S at 2.36 to 2.59 Å and 2 Sb at 2.64 Å. Stiff modes rule the phonons' mean energy, so the Huang–Rhys factor is a lower bound. This isn't the light of a transition within Pd's own d or f shells, which wasn't calculated. In our tests of an earlier version of this method in GaN, emission peaks were 0.15 to 0.9 eV too low, or 4 to 26% of its gap.", "Where Pd has a partly filled d or f shell, its levels are less sure, since r²SCAN misplaces such a shell.", "With the Fermi level less than 0.26 eV above the valence-band top, or less than 0.06 eV below the conduction-band bottom, its energy is below zero, so it would form until it had pushed the Fermi level back.", "The chemical potentials rest on energies at 0 K in r²SCAN+rVV10, by our DFT code, of the elements, the host and any competing phases, each relaxed within its symmetry and searched for lower magnetic states in small cells. Those phases were picked from lists of known and predicted crystals by earlier calculations and learned potentials' estimates, so one may have been missed. Unmeasured cells that seem to be only the host with a little of the guest weren't counted."], "on HSE06": ["Our DFT code then relaxed the perfect cell and eight of the defect's structures in HSE06, on the same lattice but without dispersion forces. The perfect cell's atoms moved by up to 0.03 Å, which gained 0.14 eV, and the defect's structures were given the same moves beforehand. The valence-band top and the gap of 1.84 eV are HSE06's by our DFT code for the crystal's own cell, whose atoms were relaxed likewise, but on a k-mesh and with its symmetry kept. That widened the gap by 0.01 eV.", "At each structure's end our DFT code searched for a lower electronic state, with the net spin free. The atoms were held in that search, so it can miss a state that is lower only once they have moved. For the states that count it found none more than 0.03 eV lower.", "With r²SCAN+rVV10, VASP also relaxed the states that are stable or nearly so in a larger supercell, of 120 atoms whose images lie 16.0 Å apart, and corrected them likewise. That changed their energies by +0.56 eV at +4, +0.35 eV at +3, +0.17 eV at +2, +0.01 eV at +1, −0.03 eV at 0, −0.01 eV at −1 and +0.02 eV at −2. In that cell they and the perfect crystal were last relaxed with four k-points in place of one, which by itself changed their energies by up to 0.01 eV. HSE06 wasn't run in that cell, and its energies at those charges are given the same changes. A still larger cell might move a level by up to as much again, either way. Any other charge takes the change of the nearest one that was repeated.", "As the Fermi level rises through the gap, the defect's charge goes from +4 to +2, then 0, then −2. (+4/+2) lies 0.25 eV above the valence-band top and 1.59 eV below the conduction-band bottom. It takes more than one electron at once, but there the charge +3 lies 0.04 eV higher, so near that a negative U isn't shown. (+2/0) lies 0.75 eV above the valence-band top and 1.09 eV below the conduction-band bottom. It takes more than one electron at once, but there the charge +1 lies 0.05 eV higher, so near that a negative U isn't shown. (0/−2) lies 1.21 eV above the valence-band top and 0.63 eV below the conduction-band bottom. It takes more than one electron at once (negative U), and there the charge −1 lies 0.33 eV higher.", "Counting from the valence-band top, the study from r²SCAN+rVV10's energies, in HSE06's gap of 1.83 eV on r²SCAN's structure, has (+4/+2) at 0.38 eV; (+2/0) at 0.68 eV; (0/−2) at 1.21 eV.", "At a charge of +2, it has 4 S at 2.37 to 2.82 Å and 1 Sb at 2.49 Å, and one Sb atom has moved 0.7 Å away from it. At a charge of +4, it has 5 S at 2.42 to 2.51 Å and 1 Sb at 2.51 Å, and one Sb atom has moved 0.9 Å away from it. At a charge of 0, it has 2 S at 2.22 to 2.34 Å and 2 Sb at 2.68 Å. At a charge of −2, it has 3 S at 2.44 to 2.56 Å and 3 Sb at 2.56 to 2.81 Å.", "The defect's own relaxation in HSE06 gained 0.07 eV at +4, 0.07 eV at +3, 0.03 eV at +2, 0.04 eV at +1, 0.01 eV at 0, 0.02 eV at −1 and 0.09 eV at −2.", "The following capture's numbers are only for information, and aren't settled, since one of its two states isn't counted as stable. At a charge of −1 the defect can capture an electron from the conduction-band bottom, which frees 0.96 eV. The atoms then move, by 6.4 amu^½ Å in mass-weighted distance, and give 0.63 eV to phonons, so the emission peaks at 0.33 eV. Of that relaxation, 0.23 eV is the correction for the cell's size, mostly for the ions' polarisation beyond it. The motion and its forces are only those within the cell. By the forces that set off that motion, the phonons' mean energy is 17 meV, and so the Huang–Rhys factor is 38. That makes the band 0.24 eV wide at half its height in the cold, and 0.43 eV at 300 K. The two states' parabolas cross 0.04 eV up, which is the classical barrier to capture without light. Any error in HSE06's gap passes into these energies. This capture is at the level (−1/−2), 0.88 eV above the valence-band top and 0.96 eV below the conduction-band bottom. That isn't among the levels above, since the state at a charge of −1 misses being stable by 0.33 eV where it comes nearest. In that state, with one unpaired electron and 55% of the atoms' spin on two Sb, one Pd and two S, it has 3 S at 2.37 to 2.60 Å and 2 Sb at 2.64 Å.", "Where Pd has a partly filled d or f shell, its levels are less sure, since its starting structures and spins come from semilocal functionals, and a hybrid too can misplace such a shell. That near the valence-band top, and at so high a charge, (+4/+2) may not lie in the gap at all, given the error of the correction for the cell's size."], "on DD-RSH-CAM": ["Our DFT code then relaxed the perfect cell and eight of the defect's structures in DD-RSH-CAM, on the same lattice but without dispersion forces. The perfect cell's atoms moved by up to 0.03 Å, which gained 0.10 eV, and the defect's structures were given the same moves beforehand. The valence-band top and the gap of 1.81 eV are DD-RSH-CAM's by our DFT code for the crystal's own cell, whose atoms were relaxed likewise, but on a k-mesh and with its symmetry kept. That widened the gap by 0.01 eV. DD-RSH-CAM's share of exact exchange falls from 100% at short range to 9% at long range, which is the inverse of the crystal's electronic permittivity, and is half way between at 0.4 Å.", "At each structure's end our DFT code searched for a lower electronic state, with the net spin free. The atoms were held in that search, so it can miss a state that is lower only once they have moved. For the states that count it found none more than 0.03 eV lower.", "With r²SCAN+rVV10, VASP also relaxed the states that are stable or nearly so in a larger supercell, of 120 atoms whose images lie 16.0 Å apart, and corrected them likewise. That changed their energies by +0.56 eV at +4, +0.35 eV at +3, +0.17 eV at +2, +0.01 eV at +1, −0.03 eV at 0, −0.01 eV at −1 and +0.02 eV at −2. In that cell they and the perfect crystal were last relaxed with four k-points in place of one, which by itself changed their energies by up to 0.01 eV. DD-RSH-CAM wasn't run in that cell, and its energies at those charges are given the same changes. A still larger cell might move a level by up to as much again, either way. Any other charge takes the change of the nearest one that was repeated.", "As the Fermi level rises through the gap, the defect's charge goes from +4 to +2, then +1, then 0, then −2. (+4/+2) lies 0.18 eV above the valence-band top and 1.63 eV below the conduction-band bottom. It takes more than one electron at once, but there the charge +3 lies 0.03 eV higher, so near that a negative U isn't shown. (+2/+1) lies 0.71 eV above the valence-band top and 1.10 eV below the conduction-band bottom. (+1/0) lies 0.78 eV above the valence-band top and 1.04 eV below the conduction-band bottom. (0/−2) lies 1.25 eV above the valence-band top and 0.57 eV below the conduction-band bottom. It takes more than one electron at once (negative U), and there the charge −1 lies 0.28 eV higher.", "Counting from the valence-band top, the study from r²SCAN+rVV10's energies, in HSE06's gap of 1.8 eV, has (+4/+2) at 0.38 eV; (+2/0) at 0.68 eV; (0/−2) at 1.21 eV. That puts (+4/+2) 1.44 eV, (+2/0) 1.14 eV and (0/−2) 0.62 eV below HSE06's conduction-band bottom.", "At a charge of +2, it has 4 S at 2.37 to 2.84 Å and 1 Sb at 2.49 Å, and one Sb atom has moved 0.7 Å away from it. At a charge of +1, with one unpaired electron and 46% of the atoms' spin on one Pd, it has 2 S at 2.28 to 2.31 Å. At a charge of +4, it has 5 S at 2.43 to 2.51 Å and 1 Sb at 2.53 Å, and one Sb atom has moved 0.9 Å away from it. At a charge of 0, it has 2 S at 2.21 to 2.34 Å and 2 Sb at 2.68 Å. At a charge of −2, it has 3 S at 2.44 to 2.59 Å and 3 Sb at 2.58 to 2.81 Å.", "The defect's own relaxation in DD-RSH-CAM gained 0.05 eV at +4, 0.04 eV at +3, 0.03 eV at +2, 0.05 eV at +1, 0.01 eV at 0, 0.02 eV at −1 and 0.05 eV at −2.", "The following capture's numbers are only for information, and aren't settled, since one of its two states isn't counted as stable. At a charge of −2 the defect can capture a hole from the valence-band top, which frees 0.97 eV. The atoms then move, by 5.0 amu^½ Å in mass-weighted distance, and give 0.34 eV to phonons, so the emission peaks at 0.63 eV. Of that relaxation, 0.06 eV is the correction for the cell's size, mostly for the ions' polarisation beyond it. The motion and its forces are only those within the cell. By the forces that set off that motion, the phonons' mean energy is 18 meV, and so the Huang–Rhys factor is 19. That makes the band 0.18 eV wide at half its height in the cold, and 0.32 eV at 300 K. The two states' parabolas cross 0.29 eV up, which is the classical barrier to capture without light. Any error in DD-RSH-CAM's gap passes into these energies. This capture is at the level (−1/−2), 0.97 eV above the valence-band top and 0.84 eV below the conduction-band bottom. That isn't among the levels above, since the state at a charge of −1 misses being stable by 0.28 eV where it comes nearest. In that state, with one unpaired electron and 54% of the atoms' spin on two Sb, one Pd and two S, it has 3 S at 2.38 to 2.61 Å and 2 Sb at 2.64 Å.", "Where Pd has a partly filled d or f shell, its levels are less sure, since its starting structures and spins come from semilocal functionals, and a hybrid too can misplace such a shell. That near the valence-band top, and at so high a charge, (+4/+2) may not lie in the gap at all, given the error of the correction for the cell's size.", "The charge +1 is stable by only 0.04 eV, which is within this method's error, so it may not be stable at all."]}, "run_times": ["HSE06 single point, with a search for lower states, in our DFT code, 2 runs (60 to 61 atoms): 139 to 306 s each on 8 vCPUs (Intel Xeon).", "HSE06 relaxation, with a search for lower states, in our DFT code, 9 runs (60 to 61 atoms): 215 to 1,981 s each on 8 vCPUs (AMD EPYC, Intel Xeon).", "HSE06 band edges of the host in our DFT code, 2 runs (20 atoms): 41 to 46 s each on 16 vCPUs (AMD EPYC).", "HSE06 relaxation of the host's own cell in our DFT code (20 atoms): 162 s on 8 vCPUs (Intel Xeon).", "DD-RSH-CAM single point, with a search for lower states, in our DFT code, 2 runs (60 to 61 atoms): 331 to 430 s each on 8 vCPUs (AMD EPYC).", "DD-RSH-CAM relaxation, with a search for lower states, in our DFT code, 9 runs (60 to 61 atoms): 509 to 2,075 s each on 8 vCPUs (AMD EPYC, Intel Xeon).", "DD-RSH-CAM band edges of the host in our DFT code, 2 runs (20 atoms): 74 to 147 s each on 16 vCPUs (Intel Xeon).", "DD-RSH-CAM relaxation of the host's own cell in our DFT code (20 atoms): 129 s on 8 vCPUs (AMD EPYC).", "HSE06 single point of a reference in our DFT code (1 atoms): 12 s on 8 vCPUs (AMD EPYC).", "r²SCAN+rVV10 single point, with a search for lower states, in our DFT code, 5 runs (60 to 61 atoms): 39 to 100 s each on 8 vCPUs (AMD EPYC, Intel Xeon).", "r²SCAN+rVV10 single point of a reference in our DFT code (1 atoms): 4 s on 8 vCPUs (Intel Xeon).", "G₀W₀ of the host in our DFT code (20 atoms): 43 s on 16 vCPUs (AMD EPYC).", "G₀W₀ of a doped supercell in our DFT code, 3 runs (61 atoms): 66 to 84 s each on 16 vCPUs (AMD EPYC, Intel Xeon)."]}